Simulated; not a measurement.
{"formula": "Rh4InAs3", "space_group": "Imm2", "property": "electric field gradients and quadrupole couplings", "method": {"name": "r²SCAN", "program": "dft", "known_error": "In our tests on 74 crystals, 83 quadrupole couplings of various elements lay typically 10% from the measured ones, and within 25% four times in five, though small ones can be far off."}, "notes": ["The gradients are for atoms at rest. Vzz is the tensor's principal value of largest size. A coupling is the size of eQVzz/h, for the isotope's tabulated quadrupole moment Q (Stone, IAEA, INDC(NDS)-0833, 2021). A site's number counts its element's sites in the structure's order.", "Spin–orbit coupling is left out, which can move the gradients at and beside In. In our tests it moved some heavy elements' by next to nothing, and Bi's in Bi₂Se₃ by over half."], "caution": "Some of these results are doubtful; see the notes after them.", "values": {"sites": {"Rh1": {"Vzz_1e21_V_per_m2": -3.82, "asymmetry": 0.77}, "Rh2": {"Vzz_1e21_V_per_m2": 2.02, "asymmetry": 0.22}, "In": {"Vzz_1e21_V_per_m2": 8.81, "asymmetry": 0.94, "isotope": "115In", "quadrupole_coupling_size_MHz": 164, "highest_NQR_line_MHz": 25.3}, "As1": {"Vzz_1e21_V_per_m2": -8.22, "asymmetry": 0.67, "Vzz_axis": "along b", "isotope": "75As", "quadrupole_coupling_size_MHz": 61.8, "highest_NQR_line_MHz": 33.1}, "As2": {"Vzz_1e21_V_per_m2": -4.96, "asymmetry": 0.87, "Vzz_axis": "at 27° to its shortest bond (to Rh)", "isotope": "75As", "quadrupole_coupling_size_MHz": 37.3, "highest_NQR_line_MHz": 20.9}}}, "structure": {"cell": {"a": 3.626, "b": 11.418, "c": 6.341}, "sites": [["Rh", "4d", 0, 0.1287, 0], ["Rh", "4d", 0, 0.3621, 0.0969], ["In", "2a", 0, 0, 0.381], ["As", "2b", 0, 0.5, 0.3767], ["As", "4d", 0, 0.2846, 0.7255]], "relaxed_in": "r²SCAN", "starting_structure": "a calculated one, made by putting other elements into a structure from the Materials Project or the Crystallography Open Database and relaxing it with the learned potential PET-OMat"}, "ground_state": {"method": "r²SCAN", "program": "dft", "energy_above_hull_meV_per_atom": 0, "magnetic_order": "none"}, "notes_on_the_results": {"notes": ["By Löwdin's projections, As1's p orbital along the axis of Vzz holds 1.22 electrons, and the two across it 1.11 each on average; As2's p orbital along the axis of Vzz holds 1.16 electrons, and the two across it 1.11 each on average. These counts move charge from anions to cations, so they compare only between sites with like neighbours, and to about 0.03 electron. In our tests an imbalance of under 0.2 electron followed the gradient poorly.", "At Rh1, Rh2 and In, a coarser mesh of k-points may change the gradient by up to a quarter, or by 0.04 × 10²¹ V/m² where it is small.", "Where the asymmetry is near 1, Vzz's sign and axis say little."]}, "run_times": {"this_property": ["r²SCAN single point with electric field gradients, 2 runs (8 atoms): 27 s (1,500 k-points) and 39 s (3,072 k-points) on 16 vCPUs.", "r²SCAN single point (8 atoms, 768 k-points): 64 s on 4 vCPUs (AMD EPYC).", "Together these used 22 vCPU-minutes."]}}